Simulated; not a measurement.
{"formula": "Sr2Zn4InSi3", "space_group": "P-4m2", "property": "optical response and colour of a metal", "method": {"name": "r²SCAN", "program": "dft", "known_error": "In our tests on 21 metals, its reflectance near 633 nm missed the measured one by 4 percentage points in the median, but by 19 to 28 in copper, TiN and AuAl₂, and in an earlier test by 38 in VN."}, "notes": ["The spectrum is that of independent particles, without local fields or spin–orbit coupling. The free electrons' damping isn't calculated, but taken as 0.1 eV. The transitions between bands are smeared by 0.1 eV, and their lifetimes, which would smooth peaks and dips, are left out.", "A reflectance is a flat surface's at normal incidence, and the colour is that of its mirror reflection in daylight. They and ε are means over polarisations. The film is free-standing and has that mean ε, and the sunlight is AM1.5G. The sphere is far smaller than the wavelength, and a value for a range is a mean over photon energy.", "The lowest plasmon is taken as the first energy at which ε₁ rises through zero with an ε₂ under 2, or under 5 if that zero is sharp. The strongest peak of energy loss can lie far higher. Over 8 eV ε₁ often grazes zero, so the plasmon can be many eV wide, and another zero could have counted. Its energy hasn't been tested against measurement."], "structure": {"cell": {"a": 4.317, "c": 10.791}, "sites": [["Sr", "2g", 0, 0.5, 0.2377], ["Zn", "1a", 0, 0, 0], ["Zn", "1b", 0.5, 0.5, 0], ["Zn", "2g", 0, 0.5, 0.6467], ["In", "1c", 0.5, 0.5, 0.5], ["Si", "1d", 0, 0, 0.5], ["Si", "2g", 0, 0.5, 0.872]], "relaxed_in": "r²SCAN", "starting_structure": "a calculated one from the Alexandria database"}, "values": {"unscreened_plasma_energy_of_free_electrons_eV": 4.39, "least_unscreened_plasma_energy_over_polarisations_eV": 1.32, "polarisation_of_plasmon_and_onset": "across c", "lowest_plasmon_eV": 13.03, "interband_onset_eV": null, "reflectance_percent": {"450 nm": 54, "550 nm": 48, "633 nm": 48, "650 nm": 47}, "permittivity_at_633_nm": {"ε1": 9.8, "ε2": 20}, "interband_ε2": {"0.5 eV": 18, "0.75 eV": 16, "1 eV": 15, "1.25 eV": 14, "1.5 eV": 13, "2 eV": 19, "3 eV": 23, "5 eV": 6.5}, "colour_CIELAB": {"L*": 75, "a*": 1, "b*": -6, "C*": 6}, "sunlight_absorbed_by_an_opaque_piece_percent": 46, "daylight_through_a_10_nm_film_percent": 22, "width_of_hyperbolic_range_eV": 0.69, "absorption_of_a_small_sphere_in_water_um2_per_um3": {"400 to 700 nm": 10, "700 to 1350 nm": 6.9}, "mean_interband_ε2_from_800_to_2500_nm": 15}, "ground_state": {"method": "r²SCAN", "program": "dft", "energy_above_hull_meV_per_atom": 36, "magnetic_order": "none"}, "notes_on_the_results": {"notes": ["The free electrons' plasma energy is 4.39 eV (5.3 across c and 1.3 along c). The plasmon is given for light polarised across c, where the crystal conducts best. That polarisation's ε₁ first rises through zero at 1.47 eV, but with an ε₂ of 11 that is too damped to count as a plasmon. The lowest zero that is sharp, or has little loss, is the plasmon at 13.03 eV.", "Up to 8 eV, the mean ε₂ of the transitions between bands has a local peak of 24 at 2.8 eV. For light polarised across c, the ε₂ of the transitions between bands is already over 1 at 0.3 eV, the lowest energy that is looked at, so no onset is given. A clear window, in which it stays under 1 just above the plasmon, is looked for only where the plasmon lies under 5 eV.", "At 633 nm, by axis, ε is 7.4 + 15i across c and 15 + 28i along c. Depending on the polarisation, it reflects 44% across c and 54% along c, a contrast of 10 points.", "Between 0.5 and 5 eV, a small sphere of it in water absorbs with its most prominent peak at 1.40 eV, where its cross-section for each volume is 10 μm² per μm³ and ε is −2.7 + 11i for the polarisation that absorbs most. By 5 eV that cross-section has risen further, to 70. The sphere's plasmon needs ε₁ near −3.5 and a small ε₂.", "From 0.35 eV to 1.04 eV the crystal is hyperbolic: ε₁ is negative for one polarisation and positive for another, and in both larger in size than ε₂. The loss matters least at 0.56 eV, where ε is −87 + 34i across c and 28 + 10i along c. Its lower end is set by the positive ε₁, and just beyond it ε is 12 + 14i along c. Its upper end is set by the negative ε₁, and just beyond it ε is −15 + 16i across c."]}, "run_times": {"this_property": ["r²SCAN single point with independent-particle optics (10 atoms, 294 k-points, 147-point k-mesh for the optics, 115 bands, k·p interpolation between the k-points): 70 s on 4 vCPUs (AMD EPYC)."]}}